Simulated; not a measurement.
{"series": "A molecule breaks one of a surface atom's bonds (the etchant: X₂; the proton's relay: none; the surface: Si(111), with one X on each top Si atom; the site: 1; the bond: to *Si (a back bond); the atom's end groups: X; the atom's bonds to the solid: 3)", "what_changes": "the halogen X", "about": "These values are gathered from the members' own records, and the series may have further members that aren't given here. A pair of members is compared in the methods that have both. The methods disagree on it if two put it in opposite orders, each by more than any stated margin, and it's otherwise too close to tell if one is within that margin. Signs are counted likewise. A percentage is null where the mean size is within the margin. Agreement between methods doesn't show that they're right.", "quantities": [{"quantity": "the reaction energy, in eV", "methods_and_checks": [{"for": ["F", "Cl"], "about": "Plane-wave PAW DFT on slabs in the DFT code, with no zero-point terms. A learned potential proposed the structures, r²SCAN+rVV10 converged them, and any other method is a single point on those. Where 17 saddles from the same search were set against experiments, mostly for small molecules on silicon and metals, r²SCAN+rVV10's energy from the gas was off by 0.38 eV on average (70% of their mean size), and too low in 16. Against seven measured activation energies of eliminations from silanes, halodisilanes and germanes in the gas, r²SCAN+rVV10 with zero-point terms was off by 0.18 eV on average (8%), and missed our mark on the changes between like reactions (0.28 eV off, or about 100% of their mean size). On those molecules ωB97M-V (7%) and CCSD(T) (5%) met our marks. The highest step of one atom's removal didn't predict the measured activation energies of eight whole etches of Si and SiO₂, and missed our mark. Three of those, all by halogens or their atoms, had a stage for which no path to a stable product was found, and the other five were off by 0.8 eV on average (about 80%). RPBE has no dispersion term, so can put a state that dispersion binds, as it does a large adsorbed molecule, far too high. The methods' agreement is therefore also counted without it."}, {"for": ["Br"], "about": "Plane-wave PAW DFT on slabs in the DFT code, with no zero-point terms. A learned potential proposed the structures, r²SCAN+rVV10 converged them, and any other method is a single point on those. Where 17 saddles from the same search were set against experiments, mostly for small molecules on silicon and metals, r²SCAN+rVV10's energy from the gas was off by 0.38 eV on average (70% of their mean size), and too low in 16. Against seven measured activation energies of eliminations from silanes, halodisilanes and germanes in the gas, r²SCAN+rVV10 with zero-point terms was off by 0.18 eV on average (8%), and missed our mark on the changes between like reactions (0.28 eV off, or about 100% of their mean size). On those molecules ωB97M-V (7%) and CCSD(T) (5%) met our marks. The highest step of one atom's removal didn't predict the measured activation energies of eight whole etches of Si and SiO₂, and missed our mark. Three of those, all by halogens or their atoms, had a stage for which no path to a stable product was found, and the other five were off by 0.8 eV on average (about 80%). RPBE has no dispersion term, so can put a state that dispersion binds, as it does a large adsorbed molecule, far too high. The methods' agreement is therefore also counted without it. A value “on a cluster” is a hybrid's on the slab, corrected to the named method on a cluster that is cut from it, and so isn't independent of that hybrid's."}], "members": [{"member": "F", "note": "Its own record lists a doubt. A search for the etchant's first reaction there has a record of its own. In the surface after the step F74 lies 1.7 Å under Si46, where it may not get directly from the gas.", "r²SCAN+rVV10": -6.84, "HSE06-D3(BJ)": -6.49, "rev-vdW-DF2": -6.41, "RPBE": -5.57, "ωB97M-V": -6.97}, {"member": "Cl", "note": "Its own record lists a doubt. A search for the etchant's first reaction there has a record of its own. It's to the lowest product found. The first search's product gives +0.97 eV in r²SCAN+rVV10. In the lowest product Cl74 lies 2.2 Å under Si46, where it may not get directly from the gas. In the lowest product one of the etchant's atoms bridges two others.", "r²SCAN+rVV10": 0.53, "HSE06-D3(BJ)": 0.42, "rev-vdW-DF2": 0.54, "RPBE": 1.93, "ωB97M-V": 0.36}, {"member": "Br", "note": "Its path reached no stable product."}], "agreement": {"margin": 0.03, "all methods but RPBE": {"on_each_member's_sign": {"agree": 2, "disagree": 0}, "on_each_pair's_order": {"agree": 1, "disagree": 0}}, "all methods": {"on_each_member's_sign": {"agree": 2, "disagree": 0}, "on_each_pair's_order": {"agree": 1, "disagree": 0}}, "HSE06-D3(BJ) against r²SCAN+rVV10": {"on_each_member's_sign": {"agree": 2, "disagree": 0}, "on_each_pair's_order": {"agree": 1, "disagree": 0}, "mean_difference": 0.12, "mean_absolute_difference_as_percent_of_the_mean_size": 6.2, "mean_absolute_difference_in_changes_between_members_as_percent_of_their_mean_size": 6.2}, "rev-vdW-DF2 against r²SCAN+rVV10": {"on_each_member's_sign": {"agree": 2, "disagree": 0}, "on_each_pair's_order": {"agree": 1, "disagree": 0}, "mean_difference": 0.22, "mean_absolute_difference_as_percent_of_the_mean_size": 6.0, "mean_absolute_difference_in_changes_between_members_as_percent_of_their_mean_size": 5.7}, "ωB97M-V against r²SCAN+rVV10": {"on_each_member's_sign": {"agree": 2, "disagree": 0}, "on_each_pair's_order": {"agree": 1, "disagree": 0}, "mean_difference": -0.15, "mean_absolute_difference_as_percent_of_the_mean_size": 4.1, "mean_absolute_difference_in_changes_between_members_as_percent_of_their_mean_size": 0.5}, "RPBE against r²SCAN+rVV10": {"on_each_member's_sign": {"agree": 2, "disagree": 0}, "on_each_pair's_order": {"agree": 1, "disagree": 0}, "mean_difference": 1.33, "mean_absolute_difference_as_percent_of_the_mean_size": 36.2, "mean_absolute_difference_in_changes_between_members_as_percent_of_their_mean_size": 1.8}}}, {"quantity": "the adsorption energy, in eV", "methods_and_checks": [{"for": ["Cl"], "about": "Plane-wave PAW DFT on slabs in the DFT code, with no zero-point terms. A learned potential proposed the structures, r²SCAN+rVV10 converged them, and any other method is a single point on those. Where 17 saddles from the same search were set against experiments, mostly for small molecules on silicon and metals, r²SCAN+rVV10's energy from the gas was off by 0.38 eV on average (70% of their mean size), and too low in 16. Against seven measured activation energies of eliminations from silanes, halodisilanes and germanes in the gas, r²SCAN+rVV10 with zero-point terms was off by 0.18 eV on average (8%), and missed our mark on the changes between like reactions (0.28 eV off, or about 100% of their mean size). On those molecules ωB97M-V (7%) and CCSD(T) (5%) met our marks. The highest step of one atom's removal didn't predict the measured activation energies of eight whole etches of Si and SiO₂, and missed our mark. Three of those, all by halogens or their atoms, had a stage for which no path to a stable product was found, and the other five were off by 0.8 eV on average (about 80%). RPBE has no dispersion term, so can put a state that dispersion binds, as it does a large adsorbed molecule, far too high. The methods' agreement is therefore also counted without it."}, {"for": ["Br"], "about": "Plane-wave PAW DFT on slabs in the DFT code, with no zero-point terms. A learned potential proposed the structures, r²SCAN+rVV10 converged them, and any other method is a single point on those. Where 17 saddles from the same search were set against experiments, mostly for small molecules on silicon and metals, r²SCAN+rVV10's energy from the gas was off by 0.38 eV on average (70% of their mean size), and too low in 16. Against seven measured activation energies of eliminations from silanes, halodisilanes and germanes in the gas, r²SCAN+rVV10 with zero-point terms was off by 0.18 eV on average (8%), and missed our mark on the changes between like reactions (0.28 eV off, or about 100% of their mean size). On those molecules ωB97M-V (7%) and CCSD(T) (5%) met our marks. The highest step of one atom's removal didn't predict the measured activation energies of eight whole etches of Si and SiO₂, and missed our mark. Three of those, all by halogens or their atoms, had a stage for which no path to a stable product was found, and the other five were off by 0.8 eV on average (about 80%). RPBE has no dispersion term, so can put a state that dispersion binds, as it does a large adsorbed molecule, far too high. The methods' agreement is therefore also counted without it. A value “on a cluster” is a hybrid's on the slab, corrected to the named method on a cluster that is cut from it, and so isn't independent of that hybrid's."}], "members": [{"member": "Cl", "note": "Its own record lists a doubt. A search for the etchant's first reaction there has a record of its own. In its product one of the etchant's halogens bridges two atoms.", "r²SCAN+rVV10": -0.17, "HSE06-D3(BJ)": -0.18, "rev-vdW-DF2": -0.15, "RPBE": 0.11, "ωB97M-V": -0.18}, {"member": "Br", "note": "Its own record lists a doubt.", "r²SCAN+rVV10": -0.23, "CCSD(T) on a cluster": -0.23, "HSE06-D3(BJ)": -0.25, "rev-vdW-DF2": -0.21, "RPBE": 0.07, "ωB97M-V on a cluster": -0.21}], "agreement": {"margin": 0.03, "all methods but RPBE and CCSD(T) on a cluster and ωB97M-V on a cluster": {"on_each_member's_sign": {"agree": 2, "disagree": 0}, "on_each_pair's_order": {"agree": 1, "disagree": 0}}, "all methods": {"on_each_member's_sign": {"agree": 0, "disagree": 2}, "on_each_pair's_order": {"agree": 1, "disagree": 0}}, "HSE06-D3(BJ) against r²SCAN+rVV10": {"on_each_member's_sign": {"agree": 2, "disagree": 0}, "on_each_pair's_order": {"agree": 1, "disagree": 0}, "mean_difference": -0.015, "mean_absolute_difference_as_percent_of_the_mean_size": 7.5, "mean_absolute_difference_in_changes_between_members_as_percent_of_their_mean_size": 16.7}, "rev-vdW-DF2 against r²SCAN+rVV10": {"on_each_member's_sign": {"agree": 2, "disagree": 0}, "on_each_pair's_order": {"agree": 1, "disagree": 0}, "mean_difference": 0.02, "mean_absolute_difference_as_percent_of_the_mean_size": 10.0, "mean_absolute_difference_in_changes_between_members_as_percent_of_their_mean_size": 0.0}, "RPBE against r²SCAN+rVV10": {"on_each_member's_sign": {"agree": 0, "disagree": 2}, "on_each_pair's_order": {"agree": 1, "disagree": 0}, "mean_difference": 0.29, "mean_absolute_difference_as_percent_of_the_mean_size": 145.0, "mean_absolute_difference_in_changes_between_members_as_percent_of_their_mean_size": 33.3}}}]}